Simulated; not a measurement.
{"material": "W(110) on NbB(111) (CrB structure)", "family": "metal films on borides", "design": {"metal": "W(110)", "substrate": "NbB(111)"}, "interface": "W(110) on NbB(111) (CrB structure)", "metal_structure": "bcc", "model": "A clean film on a clean face, at 0 K. It is strained to a common cell with at least six of its atoms to a layer, and never to a smaller one or a multiple of that, even where the two lattices match, so it usually meets the face at many different sites. The work of adhesion is the work to part them, or twice the metal's surface energy if that is less. The contact angle follows from it by the Young–Dupré equation.", "method": "r²SCAN+rVV10 with PAW at 450 eV, in the DFT code. The learned potential PET-MAD searched for the face's reconstruction and the film's placing, and DFT relaxed the lowest that it found, with the ceramic's lower half held and the film's outer layers rigid. There is no dipole correction. Each material's crystal and surface energy, and an insulator's band edges, were calculated once beforehand, and aren't among this design's timed runs.", "check_against_measurements": {"summary": "The work of adhesion was compared with published wetting, mostly read at second hand (Samsonov 1973, Passerone 2006 and 2007, and others). Nearly all is of liquid drops, whose works were divided by 0.78, the median ratio of the liquids' measured tensions to the calculated surface energies. On 18 pairs, changes were 1.21 J/m² off, against 1.36 for predicting none. All 18 were calculated to wet fully, though 13 were measured at over 90°, perhaps on oxidised faces. Each value is then twice the metal's surface energy, whatever the substrate. With one disputed pair, Cu on TiB₂, the method is no better than predicting no change. The height is unchecked. Those pairs are all on TiB₂, ZrB₂ and HfB₂, so the other borides are unchecked, as are films of Sb, Bi and compounds.", "properties": {"work of adhesion": {"bar": "missed, with an error in a change of 1.21 J/m² where at most 0.45 was allowed, and 55% of signs right where 80% were needed", "least_change_taken_as_resolved": "1.3 J/m²"}}}, "caution": "Some of these results are doubtful; see the notes after them.", "work_of_adhesion_J_per_m2": 5.2, "work_to_part_J_per_m2": 5.2, "work_to_part_before_sides_relax_J_per_m2": 5.87, "work_to_part_by_PET_MAD_J_per_m2": 4.73, "given_back_as_sides_relax_J_per_m2": {"film": 0.37, "ceramic": 0.3}, "contact_angle_degrees": 71, "metal_surface_energy_J_per_m2": 3.91, "ceramic_surface_energy_mean_of_both_faces_J_per_m2": 3.44, "first_layer_above_highest_ceramic_atom_angstrom": 1.86, "first_layer_to_nearest_ceramic_atom": {"W–B": {"least_angstrom": 2.24, "mean_angstrom": 2.56, "film_atoms": 6, "film_atoms_near_the_least": 5, "near_means_within_angstrom": 0.35}, "W–Nb": {"least_angstrom": 2.55, "mean_angstrom": 2.74, "film_atoms": 6, "film_atoms_near_the_least": 6, "near_means_within_angstrom": 0.35}}, "in_the_top_angstrom_of_a_cell_of_the_bare_face": "2 B and 2 Nb", "area_angstrom2": 41.2, "film_principal_strains": [0.0307, -0.0572], "angle_as_laid_between_film_shortest_in_plane_bond_and_face_shortest_repeat_degrees": 16.9, "k_mesh": [5, 4, 1], "crystals": ["NbB is indexed in Cmcm, with a = 3.293 Å, b = 8.729 Å, c = 3.163 Å, as DFT relaxed it. It started from the Crystallography Open Database's entry 1511254, which PET-MAD relaxed first."], "structure_relaxed_by_PET_MAD": {"cell_angstrom": [[-3.503, 4.416, 0.0], [-5.827, -4.416, 0.0], [0.0, 0.0, 27.126]], "elements": ["B", "B", "Nb", "Nb", "Nb", "Nb", "B", "B", "B", "B", "Nb", "Nb", "Nb", "Nb", "B", "B", "B", "B", "Nb", "Nb", "Nb", "Nb", "B", "B", "B", "B", "Nb", "Nb", "Nb", "Nb", "B", "B", "W", "W", "W", "W", "W", "W", "W", "W", "W", "W", "W", "W", "W", "W", "W", "W", "W", "W", "W", "W", "W", "W", "W", "W"], "positions_angstrom": [[-3.428, 3.938, 5.5], [-4.59, -0.478, 5.5], [-5.82, -2.523, 5.596], [-4.657, 1.892, 5.596], [-2.296, 0.152, 6.088], [-6.961, 0.152, 6.088], [-2.438, 2.542, 6.096], [-3.6, -1.874, 6.096], [-3.408, 1.652, 7.583], [-4.57, -2.763, 7.583], [-3.527, 4.048, 7.799], [-4.69, -0.367, 7.799], [-6.98, -2.128, 8.24], [-5.818, 2.288, 8.24], [-2.444, 0.267, 8.431], [-7.109, 0.267, 8.431], [-8.064, -0.624, 9.837], [-3.398, -0.634, 9.822], [-3.522, 1.765, 10.005], [-4.69, -2.656, 10.018], [-1.152, 0.018, 10.447], [-5.818, -0.0, 10.491], [-7.13, -1.993, 10.664], [-5.943, 2.377, 10.621], [-2.25, 1.514, 12.063], [-6.873, 1.49, 12.023], [-8.239, -0.483, 12.35], [-3.458, -0.587, 12.247], [-5.852, -2.25, 12.623], [-4.627, 2.053, 12.53], [-1.278, 0.155, 12.763], [-5.918, 0.137, 12.965], [-0.888, -0.606, 14.841], [-2.568, 1.533, 14.494], [-4.2, -0.549, 14.84], [-5.327, -2.87, 15.061], [-2.381, -2.747, 14.871], [-7.106, -0.641, 14.903], [0.622, -0.639, 17.153], [-1.156, 1.598, 17.129], [-2.51, -0.576, 17.102], [-3.841, -2.808, 17.175], [-4.242, 1.613, 17.076], [-5.608, -0.591, 17.16], [-0.941, -0.603, 19.39], [-2.692, 1.604, 19.39], [-4.051, -0.603, 19.39], [-5.41, -2.811, 19.39], [-2.3, -2.811, 19.39], [-7.161, -0.603, 19.39], [0.614, -0.603, 21.626], [-1.137, 1.604, 21.626], [-2.496, -0.603, 21.626], [-3.854, -2.811, 21.626], [-4.247, 1.604, 21.626], [-5.606, -0.603, 21.626]]}, "structure_relaxed_by_DFT": {"cell_angstrom": [[-3.503, 4.416, 0.0], [-5.827, -4.416, 0.0], [0.0, 0.0, 27.126]], "elements": ["B", "B", "Nb", "Nb", "Nb", "Nb", "B", "B", "B", "B", "Nb", "Nb", "Nb", "Nb", "B", "B", "B", "B", "Nb", "Nb", "Nb", "Nb", "B", "B", "B", "B", "Nb", "Nb", "Nb", "Nb", "B", "B", "W", "W", "W", "W", "W", "W", "W", "W", "W", "W", "W", "W", "W", "W", "W", "W", "W", "W", "W", "W", "W", "W", "W", "W"], "positions_angstrom": [[-3.428, 3.938, 5.5], [-4.59, -0.478, 5.5], [-5.82, -2.523, 5.596], [-4.657, 1.892, 5.596], [-2.296, 0.152, 6.088], [-6.961, 0.152, 6.088], [-2.438, 2.542, 6.096], [-3.6, -1.874, 6.096], [-3.408, 1.652, 7.583], [-4.57, -2.763, 7.583], [-3.527, 4.048, 7.799], [-4.69, -0.367, 7.799], [-6.98, -2.128, 8.24], [-5.818, 2.288, 8.24], [-2.444, 0.267, 8.431], [-7.109, 0.267, 8.431], [-8.07, -0.609, 9.827], [-3.391, -0.622, 9.812], [-3.526, 1.77, 9.996], [-4.685, -2.64, 10.006], [-1.152, 0.034, 10.434], [-5.828, 0.028, 10.477], [-7.141, -1.962, 10.649], [-5.944, 2.404, 10.608], [-2.24, 1.545, 12.042], [-6.862, 1.512, 12.034], [-8.245, -0.47, 12.321], [-3.451, -0.555, 12.237], [-5.845, -2.211, 12.582], [-4.612, 2.096, 12.514], [-1.271, 0.182, 12.746], [-5.906, 0.157, 12.947], [-0.954, -0.613, 14.815], [-2.645, 1.591, 14.554], [-4.248, -0.523, 14.805], [-5.427, -2.845, 15.012], [-2.487, -2.706, 14.805], [-7.175, -0.61, 14.877], [0.566, -0.617, 17.108], [-1.219, 1.621, 17.088], [-2.566, -0.563, 17.054], [-3.903, -2.786, 17.12], [-4.304, 1.629, 17.028], [-5.666, -0.577, 17.103], [-1.0, -0.583, 19.343], [-2.752, 1.625, 19.343], [-4.11, -0.583, 19.343], [-5.469, -2.791, 19.343], [-2.359, -2.791, 19.343], [-7.22, -0.583, 19.343], [0.555, -0.583, 21.579], [-1.197, 1.625, 21.579], [-2.555, -0.583, 21.579], [-3.914, -2.791, 21.579], [-4.307, 1.625, 21.579], [-5.665, -0.583, 21.579]]}, "notes_on_the_results": {"warnings": ["The ceramic's top, from which the height is taken, is at its highest B, and 0.21 Å above the bare face's. Of the atoms in its outer 1 Å, 1 of 4 B has risen by 0.21 Å, 1 of 4 Nb has risen by 0.17 Å, 2 of 4 B have sunk by 0.10 to 0.11 Å and 1 of 4 Nb has sunk by 0.13 Å. The rest have kept their heights within 0.1 Å."]}, "run_times": ["search of a film's placings with PET-MAD (56 atoms): 57 s on 16 vCPUs (AMD EPYC).", "r²SCAN+rVV10 relaxation of a slab, 5 runs (24 to 56 atoms): 31 to 194 s each on 16 vCPUs (AMD EPYC, Intel Xeon)."]}